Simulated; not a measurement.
{"formula": "K2AuI", "space_group": "P2_1/m", "property": "electric field gradients and quadrupole couplings", "method": {"name": "r²SCAN+rVV10", "program": "dft", "known_error": "These runs use's own PAW data, which differ from the ground state's."}, "notes": ["The gradients are for atoms at rest. Vzz is the tensor's principal value of largest size. A coupling is the size of eQVzz/h, for the isotope's tabulated quadrupole moment Q (Stone, IAEA, INDC(NDS)-0833, 2021). A site's number counts its element's sites in the structure's order.", "Spin–orbit coupling is left out, which can move the gradients at and beside Au and I. In our tests it moved some heavy elements' by next to nothing, and Bi's in Bi₂Se₃ by over half.", "The remaining notes are on the crystal's structure and ground state.", "In our tests on compounds of Rh, Ir, Pd, Pt or Au with oxygen or a halogen, the gap in r²SCAN+rVV10 was typically 30 to 50% narrower than HSE06's, which may itself be too wide."], "caution": "Some of these results are doubtful; see the notes after them.", "values": {"sites": {"K1": {"Vzz_1e21_V_per_m2": 1.36, "asymmetry": 0.48, "isotope": "39K", "quadrupole_coupling_size_MHz": 1.99, "highest_NQR_line_MHz": 1.03}, "K2": {"Vzz_1e21_V_per_m2": 0.62, "asymmetry": 0.99, "isotope": "39K", "quadrupole_coupling_size_MHz": 0.897, "highest_NQR_line_MHz": 0.517}, "Au": {"Vzz_1e21_V_per_m2": 17.5, "asymmetry": 0.46, "Vzz_axis": "at 88° to its shortest bond (to Au)", "isotope": "197Au", "quadrupole_coupling_size_MHz": 231, "highest_NQR_line_MHz": 120}, "I": {"Vzz_1e21_V_per_m2": 4.25, "asymmetry": 0.32, "isotope": "127I", "quadrupole_coupling_size_MHz": 70.8, "highest_NQR_line_MHz": 20.8}}}, "structure": {"cell": {"a": 6.698, "b": 4.884, "c": 9.128, "beta": 102.71}, "sites": [["K", "2e", 0.1708, 0.25, 0.1414], ["K", "2e", 0.3019, 0.25, 0.6885], ["Au", "2e", 0.6206, 0.25, 0.0355], ["I", "2e", 0.7761, 0.25, 0.5946]], "relaxed_in": "r²SCAN+rVV10", "starting_structure": "a calculated one from the Alexandria database"}, "ground_state": {"method": "r²SCAN+rVV10", "program": "dft", "energy_above_hull_meV_per_atom": 40, "magnetic_order": "none"}, "notes_on_the_results": {"notes": ["By Löwdin's projections in the DFT code, Au's d orbitals hold 9.92 electrons, and dxy + dx²−y² − (dxz + dyz)/2 − dz² is −0.01, with z along the axis of Vzz. These counts move charge from anions to cations, so they compare only between sites with like neighbours, and to about 0.03 electron. A positive imbalance makes Vzz more positive, but uneven p orbitals, which aren't counted, often outweigh it.", "The gradient at Au is less sure than the known error says. Those of linear gold(I) were 11 to 38% too small, and those of square-planar gold(III) up to 1.9 mm/s off, most of all where the measured one is near zero.", "Where the asymmetry is near 1, Vzz's sign and axis say little."]}, "run_times": {"this_property": ["r²SCAN+rVV10 single point with electric field gradients (8 atoms, 120 k-points): 21 s on 4 vCPUs (Intel Xeon).", "r²SCAN+rVV10 single point (8 atoms, 120 k-points): 27 s on 4 vCPUs (Intel Xeon).", "Together these used 3.2 vCPU-minutes."]}}